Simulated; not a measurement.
{"title": "A matched pair for the selective deposition of Mo: MoCl₅, with hexyne as the inhibitor, on TaN(100) and on SiO₂", "precursor": "MoCl₅ [molybdenum pentachloride]", "inhibitor": "hexyne [3-hexyne]", "co-reactant": "H₂ [hydrogen]", "series": ["Selective deposition: MoCl₅ [molybdenum pentachloride], after hexyne [3-hexyne], on two surfaces. The first is each member in turn, and the second is amorphous SiO₂ with 4.1 OH per nm²", "Selective deposition: MoCl₅ [molybdenum pentachloride], after each inhibitor, on two surfaces. The first is bare cubic TaN(100), distorted, and the second is amorphous SiO₂ with 4.1 OH per nm²"], "method": "Plane-wave PAW DFT, on periodic slabs. Learned potentials quenched any glass and proposed the poses and paths, and r²SCAN+rVV10 refined the lowest, so it gives the structures, bond lengths and charges. The other functionals' energies are single points on those structures, with hybrids only where the slab has a gap. A lower pose or path may exist, and only a few sorts of first reaction were searched. On a layer those were up to three sorts at what is left of the surface, and one attack on the inhibitor.", "known_errors": "Such calculations failed our test of whether they predict a measured selectivity. A kinetic rule, which we fixed beforehand, turned their energies into a call of growth on one surface, on the other, or with no selectivity. It was right for 22 of 50 published cases (44%), where always saying “no selectivity” is right for 25. Of the 25 selective cases it got 6 and had 3 backwards, and it called 9 of the other 25 selective. Where all the functionals agreed it was right for 19 of 38. On 24 further cases it got 11, as does that same guess. This tests the slabs, the energies and that rule together, and says nothing of any one energy's accuracy. The simpler comparisons of rates that are given here weren't tested themselves, and neither they nor the methods' agreement should be read as a forecast of whether or where a film grows. Each surface is one small, ideal patch, which is taken to stay as it is. A rate is that of the most reactive site that was found, however scarce, so a face with few such sites can seem as reactive as one with many. Steps, grain boundaries, dirt, later reactions, the precursor's decomposition in the gas and the growth of nuclei are left out, so a ratio of first steps' rates isn't a film's selectivity. This method's transition states missed our check against measurements: r²SCAN+rVV10 put 18 of 19, mostly of small molecules on silicon and metals, lower against the gas than experiments do, and was off by 0.38 eV on average (76% of their mean size, or 3.7 decades in a rate at 250 °C), and rev-vdW-DF2 by 0.30 eV (59%). A second check judged r²SCAN+rVV10's mean errors by pass marks that we fixed beforehand. Its measurements are mostly of small molecules, and its desorptions mostly of weakly bound ones, near 200 K. The 55 free-energy barriers to desorption from metals were 22% off, mostly too high, which passes, but is no better than guessing one value for all (rev-vdW-DF2 was 30% off, mostly too low, and misses). Without Au and Ag r²SCAN+rVV10's error is 32%, which would miss. The 31 on bare oxides and graphite were 18% off, which passes (rev-vdW-DF2 was 29% off, and misses). The 20 prefactors of desorption were 1.5 decades off, mostly too high, which only just passes, but is no better than guessing one value for all. The 16 free-energy barriers to a first reaction on metals were 26% off, mostly too low, which misses (rev-vdW-DF2 was 26% off, mostly too low, and misses). The 14 free-energy barriers to a layer's decomposition on metals were 51% off, mostly too high, which misses, and is no better than guessing one value for all (rev-vdW-DF2 was 50% off, and misses). The worst was four times too high, in a perfect layer that left its fragments no free site, and 3 more layers gave no value. The 10 chances that a precursor reacts at a collision were 4.2 decades off, too high in 8, which misses, and is no better than guessing one value for all (rev-vdW-DF2 was 4.0 decades off, too high in 8, and misses). About half of those references are our estimates from the dose that saturates a face, whereas the calculation is for its best site. The 12 chances that H₂ or CH₄ reacts at a collision with a metal were 1.6 decades off, too high in 12, which passes (rev-vdW-DF2 was 1.0 decades off, too high in 10, and passes). The 43 full layers' densities were 27% off, which misses. On metals the outcome was right for 42 of 43 molecules that react on heating, and 18 of 27 that leave whole, which misses. Another 5 of its slowest cases hadn't ended. No rate was checked for a precursor of Mo, Ru or Hf, on a native oxide, or for any precursor on a layer. The TaN(100) slab isn't in its lowest form. The values here count from the slab as it was prepared, unless they say otherwise. We didn't test whether a state has taken a lower form. Our TaN(100) has only three planes, which may be too few. The SiO₂ slab isn't in its lowest form. The values here count from the slab as it was prepared, unless they say otherwise.", "definitions": "Energies are electronic ones, in eV, with no zero-point term. A binding energy, a top and a reaction energy count from the surface and the molecule apart, and are negative where they lie lower. A reaction's top is its highest saddle, or what stands in for one, and its products may lie higher still. Its barrier is that top above the whole molecule's bound state, as it's given. No barrier was searched between that state and the gas or a path's start, so the desorption barrier is taken as the binding's size. A reaction's values are those of the site where its path was followed, and its product may lie lower at another. A table of the fastest reaction's rates takes each method's own fastest at each temperature. But on a layer each reaction's way in from the gas was followed too, and gives the top where it's the harder step. A layer's loss counts from the intact layer, with any co-reactant apart. It's that of one of the better-held molecules, so a weaker one may go sooner, and the last ones later. A method that has no value for it is given r²SCAN+rVV10's in the fates. Those and the uptakes are a freshly dosed layer's, before any co-reactant. A star marks what is bound to the surface, and ·H a molecule or ligand that has taken up a hydrogen.", "rates": {"about": "Rates are by transition-state theory, from each named method's energies on r²SCAN+rVV10's structures, with a value for each temperature. The spread is the range of the methods' logarithms. rev-vdW-DF2 and optB88-vdW are close kin, so their agreement shows little. Gases are ideal, with their translation, rigid rotation, symmetry number and spin. Calculated vibrations are r²SCAN+rVV10's harmonic ones, of the whole molecule and of the surface's light atoms that it engages. A small imaginary one counts as real, and any under 50 cm⁻¹ is raised to that. Vibrations from the clean face are r²SCAN+rVV10's harmonic ones for the same sort of state without the inhibitor, so they leave out any entropy that crowding takes. Estimated vibrations come from a rule of ours, which turns a gas's rigid motions into soft vibrations and is fitted to calculated ones, so their prefactors are only typical ones. On 919 calculated states, most of them outside that fit, it misses the free energy's thermal part by 12% on average (about 13-fold in a rate at 280 °C), and by far more with bulky ligands, so it's shifted to match a like calculated state where there is one. Every site is taken to cover 0.2 nm², to match the calculated one, to ignore its neighbours and to trap each molecule that strikes it while it's empty. Desorption follows from that by detailed balance. “At once” marks a constant over kT/h, about 10¹³ s⁻¹, where this theory fails and no spread is given. A reaction's rate is how fast an unreacted site is converted for good, if that were its only reaction. A product can fall back until its by-product leaves, or until a further step uses it up, which is assumed to take a second. Only the time that a site spends unreacted is counted, so a rate can exceed that step's. A layer's group that leaves as a molecule counts as lost only once it's in the gas. An H atom that splits off an arriving molecule on a metal is assumed not to return. The rate includes the wait for a molecule, so it can't exceed the collisions, and methods that all reach that limit may still differ on the barrier. Tunnelling, other conformers and a weakly bound molecule's free gliding are left out, so the spread isn't the whole error. These are single steps on an ideal face, and not rates of growth.", "celsius": [250, 400, 550], "pressures_Pa": {"precursor": 10, "inhibitor": 100, "co-reactant": 100}}, "surfaces": {"TaN(100)": {"is": "bare cubic TaN(100), distorted", "note": "Real cubic TaN has vacancies. This perfect, thin slab distorts, which lifts one top N in four and lowers the energy by about 0.17 eV for each top Ta. That pattern is this cell's, not a measured one, and an adsorbate can change it.", "work_function_eV": {"r²SCAN+rVV10": 3.34}}, "SiO₂": {"is": "amorphous SiO₂ with 4.1 OH per nm²", "note": "This is one patch of 1.5 nm² of one glass, whose sites differ from each other and from other patches'. It has strained small rings, and hollows about 5 Å deep.", "slab's_band_edges_from_the_vacuum_eV": {"r²SCAN+rVV10": {"highest_filled": -8.15, "lowest_empty": -1.93}, "HSE06-D3(BJ)": {"highest_filled": -9.09, "lowest_empty": -1.75}}}}, "precursor_on_the_clean_surfaces": {"TaN(100)": {"cell": "1.54 nm², 96 atoms before the gas, 3×3 k-points and 510 eV", "doubts": ["Some of these results are doubtful; see the notes after them."], "whole_molecule": {"shortest_distances_Å": {"its Cl to the face's Ta": 2.41, "its Mo to the face's N": 2.25}, "its_most_stretched_bond": "Mo–Cl, by 12%", "bader_charge_of_the_bound_molecule_e": -1.8, "binding_energy_eV": {"r²SCAN+rVV10": -8.25, "rev-vdW-DF2": -7.06, "optB88-vdW": -7.48, "spread": "1.19 eV (14%)"}, "vibrations": "calculated", "desorption": {"log10_prefactor_per_second_at_400_C": 19.1, "log10_rate_constant_per_second": {"r²SCAN+rVV10": [-59.0, -41.6, -30.5], "rev-vdW-DF2": [-47.5, -32.6, -23.2], "optB88-vdW": [-51.6, -35.8, -25.8], "spread": [11.5, 9.0, 7.3]}}}, "fastest_reaction_by_r²SCAN+rVV10_at_400_C": {"equation": "MoCl₅ → MoCl₄* + Cl*", "doubts": ["Some of these results are doubtful; see the notes after them."], "sort": "scission of its Mo–Cl bond", "lengths_at_its_top_Å": {"Mo–Cl, parting": 3.07}, "bader_charge_of_the_gas's_atoms_at_its_end_e": -2.02, "reaction_energy_eV": {"r²SCAN+rVV10": -8.53, "rev-vdW-DF2": -7.67, "optB88-vdW": -7.77, "spread": "0.86 eV (10%)"}, "vibrations": "calculated and estimated", "log10_prefactor_per_second_at_400_C": 12.7, "notes_on_the_results": {"doubts": ["A constrained structure stands in for its transition state, so its rate is rough. By r²SCAN+rVV10 at 400 °C its product mostly falls back, so its rate rests on the assumed further step, and would be higher if that is quicker."]}}, "notes_on_the_results": {"doubts": ["The face has rearranged under the bound molecule, in that 1 of its Ta–N bonds parted. The binding includes that, and no barrier to it was searched for."]}}, "SiO₂": {"whole_molecule": {"shortest_distances_Å": {"its Mo to the face's O": 2.28, "its Cl to the face's H": 2.11}, "bader_charge_of_the_bound_molecule_e": -0.04, "binding_energy_eV": {"r²SCAN+rVV10": -1.08, "rev-vdW-DF2": -0.9, "optB88-vdW": -1.18, "HSE06-D3(BJ)": -1.15, "spread": "0.28 eV (26%)"}, "vibrations": "calculated", "desorption": {"log10_prefactor_per_second_at_400_C": 17.6, "log10_rate_constant_per_second": {"r²SCAN+rVV10": [8.3, 10.4, 11.7], "rev-vdW-DF2": [10.0, 11.7, 12.8], "optB88-vdW": [7.4, 9.7, 11.1], "HSE06-D3(BJ)": [7.6, 9.9, 11.3], "spread": [2.6, 2.0, 1.7]}}}, "fastest_reaction_by_r²SCAN+rVV10_at_400_C": {"equation": "O–H* + MoCl₅ → O–MoCl₄* + HCl", "doubts": ["Some of these results are doubtful; see the notes after them."], "sort": "exchange of its Cl with the face's O–H", "lengths_at_its_top_Å": {"O–H, parting": 1.83, "H–Cl, forming": 1.31, "Mo–O, forming": 1.96}, "reaction_energy_with_the_by_product_in_the_gas_eV": {"r²SCAN+rVV10": -0.2, "rev-vdW-DF2": -0.15, "optB88-vdW": -0.4, "HSE06-D3(BJ)": -0.35, "spread": "0.25 eV (125%)"}, "the_same_with_the_product_settled_to_a_lower_form_which_the_rates_do_not_use_eV": {"r²SCAN+rVV10": -0.67, "rev-vdW-DF2": -0.5, "optB88-vdW": -0.65, "HSE06-D3(BJ)": -0.72, "spread": "0.22 eV (33%)"}, "desorption_barrier_of_the_by_product_eV": {"r²SCAN+rVV10": 0.34, "rev-vdW-DF2": 0.31, "optB88-vdW": 0.4, "HSE06-D3(BJ)": 0.37, "spread": "0.09 eV (26%)"}, "vibrations": "calculated", "log10_prefactor_per_second_at_400_C": 13.3, "notes_on_the_results": {"doubts": ["Another proposed path, which might be lower, came to nothing in DFT."]}}, "other_reactions": [{"equation": "MoCl₅ → MoCl₄* + Cl*", "no_result": "DFT followed it, but its top, its product or its rate was unsound, so its values are left out. As calculated it wasn't clearly faster than those that are given, though it might be."}]}}, "inhibitor_on_the_clean_surfaces": {"TaN(100)": {"cell": "1.54 nm², 96 atoms before the gas, 3×3 k-points and 510 eV", "doubts": ["Some of these results are doubtful; see the notes after them."], "whole_molecule": {"shortest_distances_Å": {"its C to the face's Ta": 2.06}, "its_most_stretched_bond": "C–C, by 10%", "bader_charge_of_the_bound_molecule_e": -0.75, "binding_energy_eV": {"r²SCAN+rVV10": -2.47, "rev-vdW-DF2": -2.07, "optB88-vdW": -2.24, "spread": "0.40 eV (16%)"}, "vibrations": "calculated", "desorption": {"log10_prefactor_per_second_at_400_C": 17.9, "log10_rate_constant_per_second": {"r²SCAN+rVV10": [-5.0, 0.1, 3.3], "rev-vdW-DF2": [-1.2, 3.1, 5.8], "optB88-vdW": [-2.8, 1.8, 4.8], "spread": [3.8, 3.0, 2.5]}}}, "fastest_reaction_by_r²SCAN+rVV10_at_400_C": {"equation": "hexyne → C₆H₉* + H*, by C–H scission, on the face's metal atoms", "doubts": ["Some of these results are doubtful; see the notes after them."], "sort": "scission of one of its C–H bonds on the face's metal atoms", "lengths_at_its_top_Å": {"C–H, parting": 1.52}, "bader_charge_of_the_gas's_atoms_at_its_end_e": -1.6, "reaction_energy_eV": {"r²SCAN+rVV10": -3.01, "rev-vdW-DF2": -2.48, "optB88-vdW": -2.68, "spread": "0.53 eV (18%)"}, "vibrations": "calculated", "log10_prefactor_per_second_at_400_C": 12.0, "notes_on_the_results": {"doubts": ["By r²SCAN+rVV10 at 400 °C its H could return within a second, so its rate holds only if that H is carried off."]}}, "other_reactions": [{"equation": "hexyne → C₆H₁₀*, with new covalent bonds", "doubts": ["Some of these results are doubtful; see the notes after them."], "r²SCAN+rVV10": {"reaction_energy_eV": -2.34}, "notes_on_the_results": {"doubts": ["At 400 °C its product mostly falls back.", "Its reaction energy is that of a lower form of the product, to which no way was calculated."]}}, {"equation": "hexyne → C₆H₉* + H*, by C–H scission, with the H going to the face's N", "r²SCAN+rVV10": {"reaction_energy_eV": -2.27}, "notes_on_the_results": {"doubts": ["At 400 °C its product mostly falls back."]}}], "notes_on_the_results": {"doubts": ["The single point of the bound molecule has a force of 0.14 eV/Å, where the run that made its structure had 0.03. That run had no spin, and the single point has moments."]}}}, "inhibitor_layers": {"TaN(100)": {"form": "a layer of C₆H₉ from hexyne, held by C–Ta bonds (hexyne → C₆H₉* + ½ H₂)", "doubts": ["Some of these results are doubtful; see the notes after them."], "molecules_in_the_cell": 5, "height_Å": 4.8, "bonds_to_the_face": {"C–Ta": {"for_each_molecule": 3.0, "mean_Å": 2.12}}, "share_of_the_face_hidden_from_above": 0.98, "widest_opening_from_above_Å": 0.7, "widest_opening_with_one_missing_Å": 4.1, "energy_of_adding_the_first_eV": {"r²SCAN+rVV10": -2.4, "rev-vdW-DF2": -2.0, "optB88-vdW": -2.19, "spread": "0.40 eV (17%)"}, "notes_on_the_results": {"doubts": ["The program warned of the clean slab (uncompensated moments).", "The single point of the cell with 3 molecules lies 0.06 eV below its relaxation's last energy, so the two are in unlike electronic states.", "The program warned of the cell with 5 molecules (changed order)."]}}, "SiO₂": {"form": "a layer of C₆H₁₁ from hexyne, held by C–O bonds, in place of some of the face's H (hexyne + H* → C₆H₁₁*)", "doubts": ["Some of these results are doubtful; see the notes after them."], "molecules_in_the_cell": 5, "molecules_per_nm2": 3.4, "height_Å": 4.4, "bonds_to_the_face": {"C–O": {"for_each_molecule": 1.0, "mean_Å": 1.39}}, "share_of_the_face_hidden_from_above": 0.94, "widest_opening_from_above_Å": 1.2, "widest_opening_with_one_missing_Å": 4.1, "face's_protons_left_in_the_cell": {"O–H": 1}, "energy_of_adding_the_first_eV": {"r²SCAN+rVV10": -1.68, "rev-vdW-DF2": -1.61, "optB88-vdW": -1.79, "HSE06-D3(BJ)": -1.78, "ωB97M-V": -1.64, "spread": "0.18 eV (11%)"}, "notes_on_the_results": {"doubts": ["By r²SCAN+rVV10 this form wouldn't be taken up in 100 s at 100 Pa and then stay for a second, between 100 and 300 °C, so the layer may not form.", "The layer with a hole lies 0.3 eV above the best packing of as many molecules, and one of its face's atoms is 1.6 Å from its place on the clean face. So the hole may be more reactive than a site that was never filled."]}}}, "precursor_on_a_full_layer": {"SiO₂": "It wasn't calculated, since this layer isn't shown to stay at any of these temperatures, by any of the methods."}, "precursor_on_a_layer_with_one_molecule_missing": {"TaN(100)": {"cell": "1.54 nm², with 156 atoms in the slab and its layer, 3×3 k-points and a cutoff of 510 eV", "whole_molecule": {"shortest_distances_Å": {"its Cl to the face's Ta": 2.42}, "height_of_its_Mo_above_the_undisturbed_layer's_highest_heavy_atom_Å": -2.8, "bader_charge_of_the_bound_molecule_e": -1.61, "binding_energy_eV": {"r²SCAN+rVV10": -6.54, "rev-vdW-DF2": -5.8, "optB88-vdW": -5.97, "spread": "0.74 eV (11%)"}, "vibrations": "estimated", "desorption": {"log10_prefactor_per_second_at_400_C": 19.6, "log10_rate_constant_per_second": {"r²SCAN+rVV10": [-42.0, -28.2, -19.5], "rev-vdW-DF2": [-34.9, -22.7, -15.0], "optB88-vdW": [-36.5, -24.0, -16.0], "spread": [7.1, 5.5, 4.5]}}}, "reactions": "No further reaction was searched, since in the learned potential the precursor reacts freely with the face itself. The products of scission of its Mo–Cl bond didn't keep their bonds as DFT relaxed them."}, "SiO₂": "It wasn't calculated, since this layer isn't shown to stay at any of these temperatures, by any of the methods."}, "comparison": {"about": "These are calculated steps on ideal slabs, and no forecast of whether or where a film grows, even where the methods agree. A rule that we built on such steps called 22 of 50 published cases of selective deposition rightly (44%), where always saying “no selectivity” gets 25. What follows comes from the same states as the rates above. The precursor's uptake is how often an empty site gains it for at least a second. Where the bound molecule stays that long, every collision is assumed to count, less any that a calculated saddle before that state turns back. Otherwise it's the collisions times the chance of its likeliest reaction that leaves its central atom there. It has a range where a product can fall back or carry that atom off, or where the whole molecule, if it ignored its neighbours, would fill most sites but leaves within a second, as the further step that uses that state up takes a second or no time. Where r²SCAN+rVV10 has a by-product leave within that second, its calculated exit is the further step, and gives no range. By our own criterion the inhibitor stays where a lone molecule takes the layer's form within 100 s at 100 Pa, and then can't return to the gas within a second. A form that loses an H to a metal, or an acidic one to a bare metallic nitride's N or a metal's adsorbed O (whose hop to the metal is assumed), stays instead unless it's over 0.2 eV uphill in free energy, with that H adsorbed or gone as H₂ at 0.1 Pa, and always where we lack the H's energy. The layer is then taken to be complete, unless heat removes one of its molecules, or takes one over the top of a scission on a metal (other than a β hydrogen's), within a second, which may only thin it, and the precursor then has no rate. Nor has it where a form that wouldn't last crosses such a top, or loses one of two fragments other than H, sooner than it returns to the gas. Otherwise, where no form stays the surface is taken to be clean, though a few molecules may still break there, and where only another form does, whose layer wasn't calculated, the precursor has no rate. A layer is full by our own cut-off on what a further molecule gains, and a missing molecule's site is as it was before the inhibitor came. Further bonds, cross-links and reactions of a molecule's leftover ligands are left out, and only a few sorts of loss were searched. A form that has given off a by-product is assumed not to return, though on a hydroxylated oxide it might, by taking a neighbouring OH's proton.", "the_inhibitor's_fate": {"TaN(100)": {"note": "These leave out its decomposition, which has no calculated rate.", "r²SCAN+rVV10": ["stays unless it decomposes", "stays unless it decomposes", "stays unless it decomposes"], "rev-vdW-DF2": ["stays unless it decomposes", "stays unless it decomposes", "stays unless it decomposes"], "optB88-vdW": ["stays unless it decomposes", "stays unless it decomposes", "stays unless it decomposes"]}, "SiO₂": {"r²SCAN+rVV10": ["reacts too slowly to stay", "reacts too slowly to stay", "doesn't stay"], "rev-vdW-DF2": ["reacts too slowly to stay", "reacts too slowly to stay", "doesn't stay"], "optB88-vdW": ["reacts too slowly to stay", "reacts too slowly to stay", "doesn't stay"], "HSE06-D3(BJ)": ["reacts too slowly to stay", "reacts too slowly to stay", "reacts too slowly to stay"], "ωB97M-V": ["reacts too slowly to stay", "reacts too slowly to stay", "reacts too slowly to stay"]}}, "log10_of_the_precursor's_uptake_on_TaN(100)_over_that_on_SiO₂": {"without the inhibitor": {"r²SCAN+rVV10": [1.0, 1.8, 2.2], "rev-vdW-DF2": [2.0, 2.5, 2.8], "optB88-vdW": [0.0, 0.4, 1.0], "spread": [2.0, 2.1, 1.8]}}, "at_400_C": {"the inhibitor": "By r²SCAN+rVV10, on TaN(100) the inhibitor stays unless it decomposes, and on SiO₂ it reacts too slowly to stay. On TaN(100) no rate is given for the layer's loss by heat or H₂. On SiO₂ the inhibitor would react in about 10^4.9 s, so a longer dose or a slightly lower barrier would leave some of it.", "without the inhibitor": "By r²SCAN+rVV10, on TaN(100) the precursor binds by 8.3 eV and stays, and is assumed to be taken up at every collision, which is an upper limit, as any barrier on its way in is left out. On TaN(100) the face has to rearrange to reach its bound state. On SiO₂ the precursor is taken up by reacting (O–H* + MoCl₅ → O–MoCl₄* + HCl), at about 10^2 s⁻¹. On SiO₂ that reaction may have an easier way than the one that is given, so the rate may be too low. Its calculated uptake is at least tenfold faster on TaN(100) by r²SCAN+rVV10 and rev-vdW-DF2, but within tenfold on the two by optB88-vdW. It's over 1 s⁻¹ on both by all 3 methods."}}, "run_times": {"about": "Measured hours of all the calculations that this pair draws on, most of which other records share. A card is a GPU.", "programs": ["dft", "dft", "PET-MAD-S 1.6.0", "dft-python", "simple-dftd3 1.7"], "r²SCAN+rVV10": {"core_hours": 5367.49}, "rev-vdW-DF2": {"core_hours": 208.52}, "optB88-vdW": {"core_hours": 221.26}, "HSE06-D3(BJ)": {"core_hours": 1.56, "card_hours": 0.15}, "ωB97M-V": {"core_hours": 0.7, "card_hours": 0.16}, "searches, and other runs": {"core_hours": 776.96, "card_hours": 0.17}}}